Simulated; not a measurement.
{"formula": "Ti5Co", "space_group": "P6_3/mmc", "property": "magnetic moments under pressure", "method": {"name": "r²SCAN, from cells of slightly less and more volume with the shape and atoms relaxed, at 0 K", "program": "dft", "known_error": "In our tests of r²SCAN on three strongly magnetic metals, the net moment's fall with pressure was within 12% of the measured one in two of them, but three times too small in YFe₂, and in 29 crystals whose d ln m/d ln V was 1 or more, another meta-GGA found no magnetic order in half, and typically differed by a factor of two in the rest."}, "notes": ["The remaining notes are on the crystal's structure and ground state.", "r²SCAN puts the magnetic metals Cr, Fe and Co too low in energy beside many of their compounds, so one that has been made can seem unstable, most of all where that element is among its competing phases."], "caution": "The crystal's structure or ground state is in some doubt; see the notes after the results.", "structure": {"cell": {"a": 5.502, "c": 7.293}, "sites": [["Ti", "4f", "1/3", "2/3", 0.0706], ["Ti", "6h", 0.8313, 0.6626, 0.25], ["Co", "2a", 0, 0, 0]], "relaxed_in": "r²SCAN", "starting_structure": "a calculated one from the Open Quantum Materials Database"}, "values": {"log_moment_slope_with_log_volume": 15.0, "hydrostatic_bulk_modulus_GPa": 123}, "ground_state": {"method": "r²SCAN", "program": "dft", "energy_above_hull_meV_per_atom": 100, "magnetic_order": "ferromagnetic"}, "notes_on_the_results": {"notes": ["With 2% less and more volume (steps of 0.02 in ln V), and the shape and atoms relaxed, in the same magnetic order, the pressure changes by +2.58 and −2.35 GPa, which is a bulk modulus of 123 GPa. Each 1% of volume changes a by 0.32% and c by 0.37%.", "The integral of the spin density's size, which is 0.18 μB per atom, changes by −27.46% when squeezed and by +32.41% when stretched, so d ln m/d ln V is 14.97. The net moment changes by −0.001 and −0.002 μB per formula unit.", "The remaining notes are on the crystal's structure and ground state.", "Another structure of this formula, one from OQMD in space group Cmcm, lies 7 meV per atom below the crystal.", "DFT often gives a metal weak moments that the real one lacks, so this one's may not be real."]}, "run_times": {"this_property": ["r²SCAN relaxation in a fixed cell, 5 runs (12 atoms, 567 k-points, spin-polarised): from 16 s to 49 s (both of those: 3 steps) on 16 vCPUs, summing to 2.8 min."]}}